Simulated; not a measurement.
{"formula": "CaVP2O7", "space_group": "P-1", "property": "refractive index and optical absorption", "method": {"name": "r²SCAN+U by independent particles, moved to HSE06's gap, without excitons, local fields, phonons or spin–orbit coupling", "program": "dft", "known_error": "We have no test on magnets, and in our tests on 54 other crystals with direct gaps over 1.2 eV, it missed the refractive index measured below the gap by 3% on average."}, "notes": ["In a magnet one shift for all transitions is crude, and those within an ion's own shell, which colour many such crystals, are missing.", "The onsets share the error of HSE06's gap. In our tests on seven magnetic oxides of Ti or V, HSE06's gap was 0.9 to 2.2 eV wider than the measured one.", "The remaining notes are on the crystal's structure and ground state.", "In our tests on oxides, the gap in r²SCAN with a U missed measured ones by 0.5 eV on average, and was about as often too wide as too narrow.", "r²SCAN+U can choose the wrong magnetic order, or give one to a crystal that really has none."], "values": {"refractive_index_at_long_wavelengths": 1.7, "electronic_permittivity": 2.88, "refractive_index_at_589_nm": 1.71, "refractive_index_at_589_nm_by_polarisation": {"at 15° from c": 1.7, "nearly perpendicular to the bc plane": 1.71, "at 10° from b": 1.72}, "birefringence_at_long_wavelengths": 0.023, "birefringence_at_589_nm": 0.024, "abbe_number": 65, "onset_of_direct_absorption_at_1_per_μm_eV": 4.7, "onset_above_band_gap_eV": 0.47, "onset_of_direct_absorption_at_10_per_μm_eV": 8.17, "direct_absorption_at_589_nm_per_μm": 0, "efficiency_of_an_ideal_solar_cell_0.5_μm_thick_by_direct_absorption_percent": 0.0}, "structure": {"cell": {"a": 6.493, "b": 6.59, "c": 6.606, "alpha": 66.01, "beta": 87.29, "gamma": 82.97}, "sites": [["Ca", "2i", 0.1284, 0.2363, 0.3105], ["V", "2i", 0.3508, 0.3988, 0.7225], ["P", "2i", 0.1428, 0.7353, 0.2415], ["P", "2i", 0.3725, 0.8631, 0.8215], ["O", "2i", 0.0248, 0.3839, 0.8052], ["O", "2i", 0.0648, 0.8817, 0.3596], ["O", "2i", 0.2317, 0.8999, 0.0155], ["O", "2i", 0.2636, 0.708, 0.757], ["O", "2i", 0.322, 0.5543, 0.3612], ["O", "2i", 0.3733, 0.1003, 0.6468], ["O", "2i", 0.414, 0.2423, 0.0762]], "relaxed_in": "r²SCAN+U (U = 1 eV on V)", "starting_structure": "a calculated one from the Materials Project"}, "ground_state": {"method": "r²SCAN+U", "program": "dft", "energy_above_hull_meV_per_atom": 0, "magnetic_order": "antiferromagnetic"}, "notes_on_the_results": {"notes": ["Every transition is moved up by 0.92 eV, which makes the least direct gap 4.24 eV, as in HSE06. That is also its band gap, to within 0.02 eV.", "The transition across r²SCAN+U's least direct gap is forbidden or nearly so: its Kane energy 2|p|²/m is under 0.01 eV. No transition at that point up to 3.0 eV higher has a mean Kane energy of 1 eV.", "Direct absorption that is under 1 per μm, but can still matter in a thick piece, begins at the least direct gap of 4.24 eV.", "Some polarisation reaches 1 per μm at 4.67 eV, and at 4.77 eV all of them do, a spread of 0.10 eV. The first polarisation lies at 7° from b and the last at 32° from c, 88° apart.", "Up to 11 eV, the mean ε₂, smoothed by 0.1 eV, has peaks of 0.16 at 4.9 eV, 0.20 at 5.8 eV and 3.3 at 10.0 eV."]}, "run_times": {"this_property": ["HSE06 single point with band energies (44 atoms, 12 k-points, bands at 7 k-points, spin-polarised): 76 s on 16 vCPUs (AMD EPYC).", "r²SCAN+U single point with independent-particle optics (44 atoms, 90 k-points, 45-point k-mesh for the optics, 307 bands, k·p interpolation between the k-points, spin-polarised): 2.4 min on 16 vCPUs (Intel Xeon).", "r²SCAN+U single point with independent-particle optics (44 atoms, 90 k-points, 1 k-point for the optics, 105 empty bands, spin-polarised): 80 s on 16 vCPUs (AMD EPYC).", "Together these used 81 vCPU-minutes."]}}